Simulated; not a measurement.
{"formula": "C18H34MgN4O14", "space_group": "P-1", "property": "refractive index and optical absorption", "method": {"name": "r²SCAN+rVV10 by independent particles, moved to HSE06's gap, without excitons, local fields, phonons or spin–orbit coupling", "program": "dft", "known_error": "In our tests on three crystals of molecules or rare-gas atoms the refractive index was 6 to 9% too high, partly because their relaxed cells are denser than the measured ones."}, "notes": ["Local fields, which are strong in a molecule or a molecular ion, would lower the index most along its bonds, and can halve the birefringence, though they hardly changed a carbonate's.", "The onsets rest on HSE06's gap, which is too narrow in such crystals, and leave out excitons, which lower a real edge and so take back much of that error, or reverse it. In our two tests, that gap lay 0.3 and 0.4 eV above the measured edge of absorption.", "Coordinates of k are in the reciprocal axes of the conventional cell.", "The remaining notes are on the crystal's structure and ground state.", "In a crystal of molecules, the gap in r²SCAN+rVV10 was typically 35 to 45% narrower than by G₀W₀ in our tests."], "caution": "Some of these results are doubtful; see the notes after them.", "structure": {"cell": {"a": 7.313, "b": 9.026, "c": 10.283, "alpha": 92.89, "beta": 94.08, "gamma": 113.22}, "sites": [["N", "2i", 0.1811, 0.9626, 0.3699], ["N", "2i", 0.2543, 0.1914, 0.5103], ["H", "2i", 0.0767, 0.6666, 0.9355], ["H", "2i", 0.11, 0.7592, 0.244], ["H", "2i", 0.1408, 0.507, 0.1199], ["H", "2i", 0.1426, 0.0221, 0.2961], ["H", "2i", 0.1865, 0.6006, 0.4174], ["H", "2i", 0.1788, 0.5973, 0.6859], ["H", "2i", 0.2312, 0.252, 0.433], ["H", "2i", 0.3188, 0.9062, 0.0445], ["H", "2i", 0.3206, 0.2549, 0.5984], ["H", "2i", 0.3264, 0.0177, 0.6909], ["H", "2i", 0.3516, 0.7815, 0.77], ["H", "2i", 0.3652, 0.6568, 0.9907], ["H", "2i", 0.3887, 0.0884, 1.0094], ["H", "2i", 0.3928, 0.4092, 0.7963], ["H", "2i", 0.4301, 0.6731, 0.6538], ["H", "2i", 0.4131, 0.5419, 0.2783], ["H", "2i", 0.4624, 0.7292, 0.1314], ["Mg", "1a", 0, 0, 0], ["C", "2i", 0.0853, 0.3789, 0.088], ["C", "2i", 0.1222, 0.2859, 0.199], ["C", "2i", 0.1611, 0.808, 0.3444], ["C", "2i", 0.1713, 0.3527, 0.9624], ["C", "2i", 0.2018, 0.7236, 0.4404], ["C", "2i", 0.2406, 0.0408, 0.4917], ["C", "2i", 0.264, 0.7993, 0.5694], ["C", "2i", 0.2824, 0.956, 0.5934], ["C", "2i", 0.3085, 0.7089, 0.6762], ["O", "2i", 0.0589, 0.1338, 0.1805], ["O", "2i", 0.1294, 0.2101, 0.9165], ["O", "2i", 0.2126, 0.3663, 0.3045], ["O", "2i", 0.2765, 0.4756, 0.9078], ["O", "2i", 0.2787, 0.9975, 0.0411], ["O", "2i", 0.4151, 0.7593, 0.0483], ["O", "2i", 0.4706, 0.3645, 0.7436]], "relaxed_in": "r²SCAN+rVV10", "starting_structure": "a measured one from the Crystallography Open Database"}, "values": {"refractive_index_at_long_wavelengths": 1.63, "electronic_permittivity": 2.67, "refractive_index_at_589_nm": 1.66, "refractive_index_at_589_nm_by_polarisation": {"at 19° from a": 1.49, "at 16° from c": 1.68, "at 11° from b": 1.8}, "birefringence_at_long_wavelengths": 0.275, "birefringence_at_589_nm": 0.31, "abbe_number": 28, "onset_of_direct_absorption_at_1_per_μm_eV": 4.25, "onset_above_band_gap_eV": 0.08, "onset_of_direct_absorption_at_10_per_μm_eV": 4.26, "direct_absorption_at_589_nm_per_μm": 0, "efficiency_of_an_ideal_solar_cell_0.5_μm_thick_by_direct_absorption_percent": 0.0}, "ground_state": {"method": "r²SCAN+rVV10", "program": "dft", "energy_above_hull_meV_per_atom": 88, "magnetic_order": "none"}, "notes_on_the_results": {"notes": ["Every transition is moved up by 0.83 eV, which makes the least direct gap 4.25 eV, as in HSE06. The band gap in HSE06 is 4.17 eV, and without phonons nothing is absorbed between the two.", "The transition across r²SCAN+rVV10's least direct gap, at the zone-boundary point k = (0.5, −0.5, 0), is weak: its Kane energy 2|p|²/m is 0.51 eV, as a mean over polarisations. The first transition at that point whose mean Kane energy is 1 eV or more lies 1.15 eV higher. But absorption is strong just above that gap, so the transition across the least direct gap doesn't describe the edge.", "Some polarisation reaches 1 per μm at 4.25 eV, but from 4.90 to 5.09 eV none does, and only at 5.98 eV do they all. The first polarisation lies at 48° from b and the last at 25° from a, 82° apart. In between, the strongest absorption falls back to 0.00 per μm, at 4.96 eV.", "Up to 11 eV, the mean ε₂, smoothed by 0.1 eV, has 5 peaks, of which the lowest in energy and the most prominent are 0.99 at 4.5 eV, 2.6 at 5.5 eV, 1.5 at 6.2 eV and 2.0 at 7.9 eV.", "A weaker band lies below the main absorption, and the onset at 1 per μm may be either's.", "The remaining notes are on the crystal's structure and ground state.", "Its volume ends 5% smaller than in the measured structure from which it began. The calculation leaves out thermal and zero-point expansion."]}, "run_times": {"this_property": ["HSE06 single point with band energies (71 atoms, 12 k-points, bands at 6 k-points): 61 s on 32 vCPUs (Intel Xeon).", "r²SCAN+rVV10 single point with independent-particle optics (71 atoms, 36 k-points, 269 bands, k·p interpolation between the k-points): 66 s on 16 vCPUs (Intel Xeon).", "r²SCAN+rVV10 single point with independent-particle optics (71 atoms, 36 k-points, 1 k-point for the optics, 96 empty bands): 26 s on 16 vCPUs (AMD EPYC).", "Together these used 57 vCPU-minutes."]}}